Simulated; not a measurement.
{"formula": "TaSe2", "space_group": "P6_3/mmc", "property": "orbital make-up of the electronic states", "method": {"name": "r²SCAN+rVV10, with Löwdin's projections of the states", "program": "our DFT code", "known_error": "In our tests on 61 crystals, our DFT code and VASP agreed within 0.05 eV on a centre and 1 point on a share nine times in ten, but another choice of orbitals often changes a share by 10 to 60% of itself, and typically moves a centre by 0.1 eV, or by 0.3 for an early metal's d and 0.7 for a metal's p."}, "notes": ["Our DFT code projects the states on free atoms' orbitals, made orthogonal by Löwdin's method, and our own script averages over energy, so counts and shares are approximate.", "A shell's centre is the mean energy of the middle 80% of its filled states, over all its element's atoms, and its marks are the means around their 10% and 90% points. Its count includes its share of the bonds, so a formally empty shell has one too.", "Energies are from the valence-band top, and states are counted down to −17 eV. A shell may have gaps between its marks, so its centre is a mean and needn't be a level. Weight in a distant band can pull a mark far out, and the centre too.", "The shares of the highest filled and the lowest empty state are means over any states that are degenerate with them. Those within 0.3 eV can differ, since a flatter band nearby can outweigh that state.", "The rest of the states lies in shells that aren't named, such as most elements' outer s, or in no orbital, as between the atoms. Most metals' empty p shells aren't projected on, so their neighbours' counts and shares take in part of that weight.", "These states are calculated without spin–orbit coupling, which would split Se 4p and Ta 5d, and could mix or swap the make-up of the band edges.", "The remaining notes are on the crystal's structure and ground state.", "The ground state's band edges weren't searched for again with spin–orbit coupling, so its gap with that may be too wide. The ground state's two gaps alone don't show whether spin–orbit coupling has inverted the bands.", "The magnetic orders were compared without spin–orbit coupling, which is strong on Ta, and can change which is lowest.", "r²SCAN+rVV10 can choose the wrong magnetic order, or give one to a crystal that really has none."], "caution": "The crystal's structure or ground state is in some doubt; see the notes after the results.", "structure": {"cell": {"a": 3.45, "c": 13.07}, "sites": [["Ta", "2c", "1/3", "2/3", 0.25], ["Se", "4f", "1/3", "2/3", 0.6224]], "relaxed_in": "r²SCAN+rVV10", "starting_structure": "a calculated one from the Materials Project"}, "values": {"filled_shells": {"Ta 5d": {"electrons_per_atom": 3.9, "centre_eV": null, "lower_mark_eV": null, "upper_mark_eV": -0.3}, "Se 4p": {"electrons_per_atom": 4.3, "centre_eV": -2.98, "lower_mark_eV": -5.2, "upper_mark_eV": -1.2}}, "shares_within_0.3_eV_of_the_valence_band_top_percent": {"Ta 5d": 71, "Se 4p": 23, "the rest": 5}, "shares_within_0.3_eV_of_the_conduction_band_bottom_percent": {"Ta 5d": 78, "Se 4p": 17, "the rest": 5}, "shares_of_the_highest_filled_state_percent": {"Ta 5d": 71, "Se 4p": 24, "the rest": 5}, "shares_of_the_lowest_empty_state_percent": {"Ta 5d": 76, "Se 4p": 17, "the rest": 7}}, "ground_state": {"method": "r²SCAN+rVV10", "program": "our DFT code", "energy_above_hull_meV_per_atom": 0, "magnetic_order": "antiferromagnetic"}, "notes_on_the_results": {"notes": ["Part of Ta 5d lies far down, among the s bands, which pull its lower mark down to −8.6 eV, and can pull its centre too, which comes out at −2.85 eV, so neither is given as a value.", "The remaining notes are on the crystal's structure and ground state.", "In its magnetic order, a distortion shifts atoms by up to 0.02 Å, which is averaged out in the structure that is given.", "Calculated moments can open a gap as narrow as this crystal's in one that is really a metal, as r²SCAN's do in TaSe₂, though a real gap may also be wider."]}, "run_times": {"this_property": ["Our DFT code, r²SCAN+rVV10 single point with density of states (24 atoms, 81 k-points, 400-point k-mesh for the density of states, spin-polarised): 2.0 min on 16 vCPUs (AMD EPYC)."]}}